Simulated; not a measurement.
{"formula": "RaGa2O4", "space_group": "P6_322", "property": "refractive index and optical absorption", "method": {"name": "r²SCAN by independent particles, moved to HSE06's gap, without excitons, local fields, phonons or spin–orbit coupling", "program": "dft", "known_error": "In our tests on 54 crystals with direct gaps over 1.2 eV, it missed the refractive index measured below the gap by 3% on average, while Abbe numbers were about a quarter too high, and absorption near the edge was often only half the measured."}, "notes": ["The remaining notes are on the crystal's structure and ground state.", "Nearly all the compounds of Ra from which the hull is built are copies of like elements' compounds, so a missing competing phase is likelier than usual.", "The gap in r²SCAN is typically 20 to 30% too narrow, by our tests."], "values": {"refractive_index_at_long_wavelengths": 1.76, "electronic_permittivity": 3.1, "refractive_index_at_589_nm": 1.79, "refractive_index_at_589_nm_by_polarisation": {"across c": 1.79, "along c": 1.77}, "birefringence_at_long_wavelengths": 0.02, "birefringence_at_589_nm": 0.022, "abbe_number": 40, "onset_of_direct_absorption_at_1_per_μm_eV": 4.65, "onset_above_band_gap_eV": 0.07, "onset_of_direct_absorption_at_10_per_μm_eV": 5.38, "direct_absorption_at_589_nm_per_μm": 0, "efficiency_of_an_ideal_solar_cell_0.5_μm_thick_by_direct_absorption_percent": 0.0}, "structure": {"cell": {"a": 5.368, "c": 9.244}, "sites": [["Ra", "2b", 0, 0, 0.25], ["Ga", "4f", "1/3", "2/3", 0.0517], ["O", "2c", "1/3", "2/3", 0.25], ["O", "6g", 0.66, 0, 0]], "relaxed_in": "r²SCAN", "starting_structure": "a guess, made by putting other elements into another crystal's structure, with its cell estimated from like compounds, by learned potentials and a fit to DFT's volumes"}, "ground_state": {"method": "r²SCAN", "program": "dft", "energy_above_hull_meV_per_atom": 8, "magnetic_order": "none"}, "notes_on_the_results": {"notes": ["Every transition is moved up by 1.05 eV, which makes the least direct gap 4.58 eV, as in HSE06. That is also its band gap.", "The transition across r²SCAN's least direct gap, at Γ, is allowed: its Kane energy 2|p|²/m is 2.15 eV, as a mean over polarisations (0.00 across c and 6.4 along c). Another strong transition lies only 0.11 eV higher, and isn't counted.", "Some polarisation reaches 1 per μm at 4.59 eV, and at 4.69 eV all of them do, a spread of 0.11 eV. By axis, it is first reached at 4.69 eV across c and 4.59 eV along c.", "Up to 12 eV, the mean ε₂, smoothed by 0.1 eV, has peaks of 3.0 at 7.7 eV, 2.2 at 9.1 eV and 3.0 at 10.3 eV.", "The onsets share the error of HSE06's gap. In our tests on crystals other than halides to which it gave 4 to 6 eV, HSE06 missed 14 measured band gaps by 0.4 eV on average, nearly always too narrow, and 28 edges of absorption by as much, either way.", "The remaining notes are on the crystal's structure and ground state.", "The crystal lies 8 meV per atom above another structure of this formula, one built by analogy with a form of BaGa₂O₄, in space group P6_3."]}, "run_times": {"this_property": ["HSE06 single point with band energies (14 atoms, 32 k-points, bands at 3 k-points): 41 s on 16 vCPUs (Intel Xeon).", "r²SCAN single point with independent-particle optics, 2 runs (14 atoms, 81 k-points): 46 s (1 k-point for the optics, 37 empty bands) and 15 min (58 empty bands, k·p interpolation between the k-points) on 4 vCPUs (Intel Xeon).", "Together these used 75 vCPU-minutes."]}}